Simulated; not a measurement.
{"formula": "V2CrFe", "space_group": "P4/mmm", "property": "Bader charges", "method": {"name": "r²SCAN, with Bader's analysis of the density", "program": "our DFT code", "known_error": "In our tests on over 100 crystals, our DFT code's and VASP's mean charges of an element differed by 0.01 e in the median, and by about 0.3 e at most, in perchlorates, where our DFT code's match a calculation with all the electrons."}, "notes": ["A Bader charge is not an oxidation state: in a salt it's usually smaller, and in an alloy it also counts how the atoms share the space.", "Our own script averages the atoms' charges, and gives any maximum of the density on a bond between two like atoms of a non-metal or metalloid to those atoms.", "Electrons between the atoms, as in an electride, count as an atom's unless the density has a maximum there.", "The remaining notes are on the crystal's structure and ground state.", "r²SCAN can give a metal moments that are too large, or that the real one lacks, and can choose the wrong order."], "structure": {"cell": {"a": 4.136, "c": 2.962}, "sites": [["V", "2e", 0, 0.5, 0.5], ["Cr", "1a", 0, 0, 0], ["Fe", "1c", 0.5, 0.5, 0]], "relaxed_in": "r²SCAN", "starting_structure": "a calculated one from the Open Quantum Materials Database"}, "values": {"mean_charges_e": {"V": 0.64, "Cr": -0.31, "Fe": -0.98}, "mean_basin_volumes_Å3": {"V": 11.0, "Cr": 13.5, "Fe": 15.1}}, "ground_state": {"method": "r²SCAN", "program": "our DFT code", "energy_above_hull_meV_per_atom": 0, "magnetic_order": "ferrimagnetic"}, "run_times": {"this_property": ["Our DFT code, r²SCAN single point with Bader charges (4 atoms, 4,312 k-points, spin-polarised): 95 s on 4 vCPUs (AMD EPYC)."]}}